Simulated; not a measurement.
{"formula": "Sm2Zr2O7", "space_group": "Fd-3m", "property": "surface energy and band edges", "of": {"face": "(1 1 0)", "terminations": ["2 O, with SmZr at 0.29 Å beneath it as cut", "SmZrO3, with 2 O at 1.59 Å beneath it as cut"]}, "method": {"name": "r²SCAN on a slab", "program": "our DFT code"}, "notes": ["The cut breaks 10.0 Sm–O (2.30 to 2.56 Å) and 7.5 Zr–O (2.09 Å) bonds per nm², for the two new faces together.", "The slab's two sides differ, so its energy and stress are their means, and any pair of numbers is in the order of the terminations.", "The slab is bare and stoichiometric. A learned potential (PET-OMat) chose its cut.", "The remaining notes are on the crystal's structure and ground state.", "Sm is calculated as trivalent, with its 4f electrons held in the core, so their moment and levels are left out. Its PAW file is pslibrary's, regenerated with an added f projector that was set by agreement with VASP.", "Sm's empty 4f level may really lie below the conduction band, and narrow the gap.", "The gap in r²SCAN is usually too narrow, unless a real 4f level lies inside it."], "caution": "Some of these results are doubtful; see the notes after them.", "structure": {"origin_choice": 2, "cell": {"a": 10.619}, "sites": [["Sm", "16c", 0, 0, 0], ["Zr", "16d", 0.5, 0.5, 0.5], ["O", "8a", 0.125, 0.125, 0.125], ["O", "48f", 0.4133, 0.125, 0.125]], "relaxed_in": "r²SCAN", "starting_structure": "a calculated one from the Materials Project", "slab": {"atoms": 110, "thickness_A": 18.8, "surface_cell": {"a": 7.51, "b": 10.62, "gamma": 90.0}}}, "values": {"mean_surface_energy_J_per_m2": null, "ionisation_energy_eV": null, "electron_affinity_eV": null}, "ground_state": {"method": "r²SCAN", "program": "our DFT code", "energy_above_hull_meV_per_atom": 0, "magnetic_order_without_4f_moments": "none"}, "notes_on_the_results": {"notes": ["As cut, the slab has an electric field inside, from a polar cut or from charge that passes between its sides, and it wasn't relaxed. Another termination of this face needn't have one. Such a field tilts a slab's levels, and makes its energy depend on its thickness. So its figures are unreliable, and none is given as a value.", "The remaining notes are on the crystal's structure and ground state.", "Learned potentials relaxed some other structures of this formula and put them higher, and DFT didn't calculate them, so one may still be lower."], "on_the_method": {"known_error": "None applies, since it gives no value."}}, "run_times": {"this_property": ["The learned potential PET-OMat, first guess at the structure, which DFT may not use (22 atoms): 10 s on 4 vCPUs (AMD EPYC).", "The learned potential PET-OMat, screening and relaxations of candidate slabs, 7 runs: from 10 s (at most 128 atoms) to 6.7 min (at most 128 atoms, 7 faces) on 16 vCPUs (AMD EPYC), summing to 24 min.", "Our DFT code, r²SCAN single point, 23 runs: from 20 s (66 atoms, 9 k-points, cell with vacuum) to 32 min (176 atoms, 30 k-points, cell with vacuum) on 16 vCPUs (AMD EPYC), summing to 2.9 h.", "Our DFT code, r²SCAN single point, 7 runs: from 18 s (22 atoms, 72 k-points) to 40 s (44 atoms, 24 k-points) on 4 vCPUs (AMD EPYC), summing to 3.1 min.", "Our DFT code, r²SCAN single point with band energies, 2 runs (22 atoms, bands at 1 k-point): 7 s (16 k-points) and 8 s (3×3×3 k-mesh) on 4 vCPUs (AMD EPYC).", "Our DFT code, HSE06 single point (22 atoms, 16 k-points): 21 s on 16 vCPUs (AMD EPYC).", "Together these used 53 vCPU-hours.", "These runs were for 8 cuts of its faces together."]}}